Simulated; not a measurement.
{"formula": "Hf2Ni6Ge", "space_group": "P-3m1", "property": "orbital make-up of the electronic states", "method": {"name": "r²SCAN, with Löwdin's projections of the states", "program": "our DFT code", "known_error": "In our tests on 61 crystals, our DFT code and VASP agreed within 0.05 eV on a centre and 1 point on a share nine times in ten, but another choice of orbitals often changes a share by 10 to 60% of itself, and typically moves a centre by 0.1 eV, or by 0.3 for an early metal's d and 0.7 for a metal's p."}, "notes": ["Our DFT code projects the states on free atoms' orbitals, made orthogonal by Löwdin's method, and our own script averages over energy, so counts and shares are approximate.", "A shell's centre is the mean energy of the middle 80% of its filled states, over all its element's atoms, and its marks are the means around their 10% and 90% points. Its count includes its share of the bonds, so a formally empty shell has one too.", "Energies are from the Fermi level, and states are counted down to −12 eV, or −17 for Hf 5d, Ge 4s and Ge 4p. A shell may have gaps between its marks, so its centre is a mean and needn't be a level. Weight in a distant band can pull a mark far out, and the centre too.", "Densities of states are of both spins, and are converged to about 5%, except beside narrow peaks and in dips. Those at the Fermi level are averaged over about 0.1 eV, so beside a steep edge they take in its tail.", "The rest of the states lies in shells that aren't named, such as most elements' outer s, or in no orbital, as between the atoms. Most metals' empty p shells aren't projected on, so their neighbours' counts and shares take in part of that weight.", "These states are calculated without spin–orbit coupling, which would split Hf 5d."], "structure": {"cell": {"a": 5.031, "c": 5.364}, "sites": [["Hf", "2d", "1/3", "2/3", 0.1621], ["Ni", "6i", 0.1758, 0.8242, 0.6731], ["Ge", "1a", 0, 0, 0]], "relaxed_in": "r²SCAN", "starting_structure": "a calculated one from the Alexandria database"}, "values": {"filled_shells": {"Hf 5d": {"electrons_per_atom": 3.1, "centre_eV": -3.03, "lower_mark_eV": -5.8, "upper_mark_eV": -0.8}, "Ni 3d": {"electrons_per_atom": 8.8, "centre_eV": -2.27, "lower_mark_eV": -3.9, "upper_mark_eV": -0.9}, "Ge 4s": {"electrons_per_atom": 1.4, "centre_eV": -10.18, "lower_mark_eV": -11.2, "upper_mark_eV": -4.2}, "Ge 4p": {"electrons_per_atom": 3.2, "centre_eV": -4.68, "lower_mark_eV": -6.8, "upper_mark_eV": -1.6}}, "states_at_the_fermi_level_per_eV_per_atom": 0.61, "mean_states_per_eV_per_atom_in_ranges_from_the_fermi_level": {"−1.5 to 0 eV": 1.27, "−0.3 to 0 eV": 0.51, "0 to 0.3 eV": 0.63, "0 to 1.5 eV": 0.62}, "shares_at_the_fermi_level_percent": {"Ni 3d": 61, "Hf 5d": 19, "Ge 4p": 7, "Ge 4s": 1, "the rest": 12}, "states_at_the_fermi_level_per_eV_per_atom_of_its_element": {"Hf 5d": 0.51, "Ni 3d": 0.56, "Ge 4s": 0.037, "Ge 4p": 0.41}}, "ground_state": {"method": "r²SCAN", "program": "our DFT code", "energy_above_hull_meV_per_atom": 96, "magnetic_order": "none"}, "notes_on_the_results": {"notes": ["Within 1.5 eV of the Fermi level the density of states, per eV and atom and averaged over about 0.1 eV, is highest (2.19) at −1.45 eV. Within 1.5 eV of the Fermi level it is lowest (0.46) at +0.60 eV."]}, "run_times": {"this_property": ["Our DFT code, r²SCAN single point with density of states (9 atoms, 448 k-points, 2,700-point k-mesh for the density of states): 31 s on 16 vCPUs (Intel Xeon)."]}}